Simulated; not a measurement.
{"formula": "HfGeSe6", "space_group": "C2/m", "property": "refractive index and optical absorption", "method": {"name": "r²SCAN+rVV10 by independent particles, moved to HSE06's gap, without excitons, local fields, phonons or spin–orbit coupling", "program": "dft", "known_error": "In our tests on 54 crystals with direct gaps over 1.2 eV, it missed the refractive index measured below the gap by 3% on average, while Abbe numbers were about a quarter too high, and absorption near the edge was often only half the measured."}, "notes": ["Local fields would lower the index and the absorption most for light polarised perpendicular to its chains.", "Coordinates of k are in the reciprocal axes of the conventional cell."], "caution": "The crystal's structure or ground state is in some doubt; see the notes after the results.", "structure": {"cell": {"a": 13.458, "b": 3.66, "c": 16.571, "beta": 104.13}, "sites": [["Hf", "4i", 0.2442, 0, 0.2493], ["Ge", "4i", 0.2144, 0, 0.408], ["Se", "4i", 0.1078, 0, 0.0969], ["Se", "4i", 0.1146, 0, 0.6691], ["Se", "4i", 0.1543, 0, 0.8186], ["Se", "4i", 0.3383, 0, 0.9866], ["Se", "4i", 0.3717, 0, 0.5326], ["Se", "4i", 0.4039, 0, 0.7613]], "relaxed_in": "r²SCAN+rVV10", "starting_structure": "a guess, made by putting other elements into a known structure and scaling its cell"}, "values": {"refractive_index_at_long_wavelengths": 3.77, "electronic_permittivity": 14.2, "refractive_index_at_589_nm": 3.9, "refractive_index_at_589_nm_by_polarisation": {"perpendicular to the bc plane": 3.16, "along b": 4.18, "along c": 4.4}, "birefringence_at_long_wavelengths": 1.323, "birefringence_at_589_nm": 1.243, "abbe_number": null, "onset_of_direct_absorption_at_1_per_μm_eV": 0.79, "onset_above_band_gap_eV": 0.12, "onset_of_direct_absorption_at_10_per_μm_eV": 1.4, "direct_absorption_at_589_nm_per_μm": 33, "efficiency_of_an_ideal_solar_cell_0.5_μm_thick_by_direct_absorption_percent": 20.4}, "ground_state": {"method": "r²SCAN+rVV10", "program": "dft", "energy_above_hull_meV_per_atom": 105, "magnetic_order": "none"}, "notes_on_the_results": {"notes": ["Every transition is moved up by 0.33 eV, which makes the least direct gap 0.68 eV, as in HSE06. That is also its band gap.", "The transition across r²SCAN+rVV10's least direct gap, at the zone-boundary point k = (1, 0, −0.5), is weak: its Kane energy 2|p|²/m is 0.68 eV, as a mean over polarisations. The first transition at that point whose mean Kane energy is 1 eV or more lies 0.66 eV higher.", "Some polarisation reaches 1 per μm at 0.69 eV, and at 1.18 eV all of them do, a spread of 0.49 eV. The first polarisation lies at 25° from c and the last nearly perpendicular to the bc plane, 70° apart.", "Up to 8 eV, the mean ε₂, smoothed by 0.1 eV, has peaks of 13 at 1.7 eV, 13 at 2.2 eV and 9.9 at 4.8 eV.", "Light of 589 nm lies above the direct gap, so the index there is the real part of a complex one, which we haven't tested and which can change fast with the wavelength. The mean index doesn't rise from 656 nm to 486, where it is 3.84 and 3.32, so it has no Abbe number.", "Sunlight (AM1.5G) offers 61.1 mA/cm² above the band gap of 0.68 eV, of which a film 500 nm thick on a mirror, with no reflection at its front, absorbs 55.6. With only the radiative loss of a perfect absorber with that gap, a film's efficiency would be 20.4%.", "The onsets share the error of HSE06's gap. In our tests on 27 semiconductors to which it gave under 1 eV, HSE06 missed the measured gap by 0.2 eV on average.", "The remaining notes are on the crystal's structure and ground state.", "The crystal's relaxation moved far from the starting structure.", "In r²SCAN+rVV10, a gap as narrow as this crystal's is often half the real one, or less."]}, "run_times": {"this_property": ["HSE06 single point with band energies (16 atoms, 48 k-points, bands at 4 k-points): 46 s on 32 vCPUs (AMD EPYC).", "r²SCAN+rVV10 single point with independent-particle optics (16 atoms, 90 k-points, 219 bands, k·p interpolation between the k-points): 60 s on 16 vCPUs (AMD EPYC).", "r²SCAN+rVV10 single point with independent-particle optics (16 atoms, 90 k-points, 1 k-point for the optics, 31 empty bands): 34 s on 16 vCPUs (AMD EPYC).", "Together these used 50 vCPU-minutes."]}}